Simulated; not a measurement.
{"formula": "MgTi5Pd6", "space_group": "Immm", "property": "plasma frequency and Fermi velocity", "method": {"name": "r²SCAN", "program": "The DFT code and BoltzTraP2 26.3.1", "known_error": "In our tests on 28 metals, its plasma frequencies missed the measured ones by 13% in the median and were mostly too high, most of all in the magnets Fe and FeSn, at 1.7 and 2.6 times the measured."}, "notes": ["BoltzTraP2 interpolated the bands from 1770 irreducible k-points. The sums over the Fermi surface are at 300 K, without spin–orbit coupling. The plasma frequency is Drude's, unscreened. All electrons are taken to have one mean free path λ, which isn't calculated. Correlations that make electrons heavier are left out.", "These are the figures of the magnetic order that is given, and can change much with that order.", "The remaining notes are on the crystal's structure and ground state.", "r²SCAN can give a metal moments that are too large, or that the real one lacks, and can choose the wrong order."], "values": {"plasma_frequency_eV": 2.74, "rms_fermi_velocity_1e5_m_per_s": 2.46, "resistivity_times_mean_free_path_1e-16_ohm_m2": 18.7, "lowest_plasma_frequency_eV": 2.27, "highest_plasma_frequency_eV": 2.97, "resistivity_times_mean_free_path_along_best_axis_1e-16_ohm_m2": 15.5, "resistivity_times_mean_free_path_along_worst_axis_1e-16_ohm_m2": 24.7}, "structure": {"cell": {"a": 4.115, "b": 7.384, "c": 12.249}, "sites": [["Mg", "2a", 0, 0, 0], ["Ti", "2d", 0.5, 0, 0.5], ["Ti", "4i", 0, 0, 0.3435], ["Ti", "4j", 0.5, 0, 0.1805], ["Pd", "4h", 0, 0.2664, 0.5], ["Pd", "8l", 0, 0.2414, 0.168]], "relaxed_in": "r²SCAN", "starting_structure": "a calculated one from the Alexandria database"}, "ground_state": {"method": "r²SCAN", "program": "dft", "energy_above_hull_meV_per_atom": 30, "magnetic_order": "antiferromagnetic"}, "notes_on_the_results": {"notes": ["The plasma frequency is 2.97 eV along a, 2.92 along c and 2.27 along b, with a root mean square of 2.74. On their own k-mesh, these sums have 0.73 states per eV and atom at the Fermi level.", "The resistivity times λ is 15.5 × 10⁻¹⁶ Ω m² along a, 18.2 along c and 24.7 along b, with a harmonic mean of 18.7."]}, "run_times": {"this_property": ["r²SCAN single point with band energies, 23 runs (24 atoms, 240 k-points, spin-polarised): from 44 s (bands at 48 k-points) to 4.4 min (bands at 160 k-points) on 16 vCPUs, summing to 45 min.", "BoltzTraP2, band interpolation and Boltzmann transport, 5 runs (24 atoms, 36 bands): from 5 s (48 irreducible k-points) to 33 s (1,770 irreducible k-points) on 4 vCPUs (AMD EPYC), summing to 58 s.", "Together these used 12 vCPU-hours."]}}